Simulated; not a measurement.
{"formula": "ScCo4Sn4Ge2", "space_group": "I-42m", "property": "magnetic ground state among collinear orders", "method": {"name": "r²SCAN", "program": "dft", "known_error": "On metals of V to Ni other than oxides and halides in our tests, it told rightly whether a magnet has a net moment or is an antiferromagnet in 82 of 96, made strong magnets' net moments 14% too large on average, and gave moments to 13 of 22 that have no magnetic order. Its competing phases and elements may have used any of our builds. Put on one zero, their energies agreed within 0.13 meV per atom in nine of ten, but about one magnetic run in fifty ended in another state."}, "notes": ["The moments are spins alone, and a site's is that within a sphere whose radius is about 0.4 of its atom's shortest bond.", "The values with spin–orbit coupling rest on a further run, with no atom moved and the spins started along c. All the others leave it out.", "The polarisation is averaged over about 0.1 eV.", "Moments that are too large can reverse the polarisation's sign, as they do in iron.", "r²SCAN puts the magnetic metals Cr, Fe and Co too low in energy beside many of their compounds, so one that has been made can seem unstable, most of all where that element is among its competing phases. r²SCAN puts grey tin, the reference for Sn, about 0.1 eV per atom too far below white tin, the metal (against the real difference in Mehl et al., arXiv:2010.07168). So a metal's formation energy can be about 0.1 eV too high for each Sn atom, as our fit to measured intermetallics also finds, with a wide scatter. That changes its energy above the hull only where elemental Sn is a competing phase.", "In our tests r²SCAN made most magnetic metals' net moments too large, a few by over half. A weak moment can be several times too large, and even a large one may not be real."], "caution": "Some of these results are doubtful; see the notes after them.", "structure": {"cell": {"a": 6.277, "c": 9.439}, "sites": [["Sc", "2a", 0, 0, 0], ["Co", "8i", 0.1846, 0.1846, 0.4338], ["Sn", "8i", 0.1723, 0.1723, 0.7094], ["Ge", "4c", 0, 0.5, 0]], "relaxed_in": "r²SCAN", "starting_structure": "a calculated one from the Open Quantum Materials Database"}, "values": {"magnetic_order": "ferromagnetic", "kind_of_order_is_decided_in_this_method": true, "net_moment_μB_per_formula_unit": 1.07, "magnetisation_T": 0.067, "site_moments_μB": {"Sc": 0.05, "Co": 0.29}, "spin_polarisation_at_fermi_level_percent": 13, "with_spin_orbit": {"sizes_of_spin_moments_μB": {"Co": 0.31}, "net_spin_moment_μB_per_formula_unit": 1.17}, "without_it_on_the_same_k_points": {"sizes_of_spin_moments_μB": {"Co": 0.32}, "net_spin_moment_μB_per_formula_unit": 1.19}, "list_of_orders": [{"order": "parallel spins", "energy_meV_per_magnetic_atom": 0}, {"order": "no moments", "energy_meV_per_magnetic_atom": 5.6}]}, "ground_state": {"method": "r²SCAN", "program": "dft", "energy_above_hull_meV_per_atom": 84}, "notes_on_the_results": {"notes": ["By their coarse meshes of k-points, the list's energies can be several meV off.", "DFT often gives a metal weak moments that the real one lacks, so this one's may not be real.", "This is the lowest state found from nine collinear starts. The list's distances and energies, per Co, are from rougher runs with fewer k-points, on the structure relaxed from parallel spins. With the two compared states relaxed and with the full k-points, the best other state lies 4.9 meV per Co higher."]}}